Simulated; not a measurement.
{"formula": "WSeS", "space_group": "P-6m2", "property": "point defect", "of": {"defect": "Nb on W's site", "site": ["W", "1a", 0, 0, 0]}, "method": {"name": "DD-RSH-CAM supercell at one k-point, with the atoms held where r²SCAN+rVV10 left them after a search in PBEsol, and corrected for its size", "program": "VASP 6.6.1, with our DFT code for the band gap and the permittivities, and pydefect 0.10.1 for the correction", "known_error": "Four deep acceptors' levels were 0.4 to 1.2 eV deeper than measured."}, "notes": ["Charges from +1 to −1 were calculated, in a supercell of 54 atoms whose images lie 9.7 Å apart. There, at one mean-value k-point, away from Γ, VASP relaxed eleven defect structures with PBEsol, and then, with r²SCAN+rVV10, the best at each charge that the defect held. A relaxation stops, often at its first step in the second functional, once it is predicted to gain under 4 meV more in the first or 8 meV in the second, and that gain is counted. One that runs out of steps may have up to 50 meV left. The size correction (after Kumagai and Oba) uses a static permittivity of 6.0 to 14.1 by axis. Of two sites it is on the one that is lowest at a charge of +1, by 0.57 eV in PBEsol. Its other charges were started only there, and on another site its levels may differ.", "Where Nb has a partly filled d or f shell, its levels are less sure, since its structures and spins come from semilocal functionals, and a hybrid too can misplace such a shell.", "Each charge's spin was chosen at a k-point that splits degenerate levels, and in PBEsol unless another came close there, so a higher one may be the true one. Only the nearest neighbours are listed, so longer bonds may be left out.", "The remaining notes are on the crystal's structure and ground state.", "With spin–orbit coupling a gap in r²SCAN+rVV10 is usually too narrow, so it needn't be nearer the real one than the gap without."], "caution": "Some of these results are doubtful; see the notes after them.", "structure": {"cell": {"a": 3.232, "c": 12.826}, "sites": [["W", "1a", 0, 0, 0], ["W", "1d", "1/3", "2/3", 0.5], ["Se", "2g", 0, 0, 0.3682], ["S", "2h", "1/3", "2/3", 0.1203]], "relaxed_in": "r²SCAN+rVV10", "starting_structure": "a calculated one from the Alexandria database"}, "values": {"host_band_gap_eV": 1.25, "stable_charges": [0, -1], "transition_levels": [{"charges": "0/-1", "above_valence_band_eV": null, "below_conduction_band_eV": null}]}, "ground_state": {"method": "r²SCAN+rVV10", "program": "our DFT code", "energy_above_hull_meV_per_atom": 13, "magnetic_order": "none"}, "notes_on_the_results": {"notes": ["VASP then ran DD-RSH-CAM on three of the defect's structures and on the perfect cell, with the atoms held. Those are the states that were stable in r²SCAN or might become so, with any other spin that lay lowest in PBEsol but that neither of the two could hold, and the hybrid hasn't tested any other charge. The valence-band top is the perfect cell's highest level, moved by r²SCAN's step from its k-point to the true top, and the gap of 1.2 eV is DD-RSH-CAM's by our DFT code. These values leave out spin–orbit coupling, which narrows the ground state's gap by 0.11 eV. DD-RSH-CAM's share of exact exchange falls from 100% at short range to 9% at long range, which is the inverse of the crystal's electronic permittivity, and is half way between at 0.4 Å. Where a band edge is made of d levels whose shell isn't full, DD-RSH-CAM's gap can be far too wide: by 1 to 3 eV in the monoxides from MnO to NiO (Liu et al., 2020, J. Phys.: Condens. Matter 32, 015502). In our tests it is 0.7 eV too wide in TiO₂, whose shell is empty, and in LiCoO₂, whose cobalt has no moment, it is 6.5 eV where HSE06 gives 4.2.", "A carrier is widely spread in the hybrid. In so small a cell its exchange with itself and the size correction then make its level too deep, so that isn't settled. In our tests such acceptors came out 0.15 to 0.35 eV deeper than measured.", "As the Fermi level rises through the gap, the defect's charge goes from 0 to −1. (0/−1) isn't settled, and came out 0.26 eV above the valence-band top and 0.98 eV below the conduction-band bottom. No positive state was found to be stable in the gap (though the crossing (+1/0) lies only 0.03 eV inside the valence band).", "Counting from the valence-band top, the study from r²SCAN+rVV10's energies, in HSE06's gap of 1.2 eV, has (0/−1) shallow, about 0.09 eV from the valence-band top by a hydrogen-like model.", "At a charge of 0, with one unpaired electron, it has 6 S at 2.46 Å, where W had 6 S at 2.42 Å. At a charge of −1, it has 6 S at 2.47 Å, where W had 6 S at 2.42 Å.", "At a charge of 0 a carrier has a wide orbital, which in so small a cell gains up to 0.16 eV too much by exchange with itself, so it may be bound that much less.", "The remaining notes are on the crystal's structure and ground state.", "The crystal's relaxation began in space group P3m1 with 6 atoms in the primitive cell, and ended within 0.03 Å of the higher symmetry of space group P-6m2.", "At its size, the gap in r²SCAN+rVV10 is typically 20 to 40% too narrow, by our tests, and can be under half the real one."]}, "run_times": {"this_property": ["Our DFT code, r²SCAN DFPT permittivity and Born charges with their ground state (6 atoms, 300 k-points, further k-points of its own for the field's response): 14 s on 16 vCPUs (AMD EPYC).", "Our DFT code, RPA@r²SCAN dielectric matrix at one q-point with its ground state (6 atoms, 9 k-points, 1,041 empty bands, 150 eV screening cutoff): 14 s on 16 vCPUs (AMD EPYC).", "Our DFT code, DD-RSH-CAM single point, 2 runs (6 atoms, 243 k-points): 35 to 55 s each on 16 vCPUs (AMD EPYC).", "Our DFT code, DD-RSH-CAM's screened stand-in single point with band energies (6 atoms, 243 k-points, bands at 1 k-point): 45 s on 16 vCPUs (AMD EPYC).", "Our DFT code, r²SCAN single point, 2 runs (6 atoms): 5 s (98 k-points) and 6 s (432 k-points) on 4 vCPUs (AMD EPYC).", "Our DFT code, r²SCAN single point with band energies, 3 runs (6 atoms): from 6 s (243 k-points, bands at 4 k-points) to 14 s (300 k-points, bands at 124 k-points) on 4 vCPUs (AMD EPYC), summing to 28 s.", "Our DFT code, HSE06 single point with band energies (6 atoms, 243 k-points, bands at 1 k-point): 45 s on 16 vCPUs (AMD EPYC).", "Our DFT code, HSE06 single point (6 atoms, 243 k-points): 25 s on 16 vCPUs (AMD EPYC).", "Our DFT code, r²SCAN DFPT Γ-point phonons, permittivity and Born charges with their ground state (6 atoms, 300 k-points, further k-points of its own for the field's response): 20 s on 16 vCPUs (AMD EPYC).", "pydefect, finite-size charge corrections, 13 runs: 2 to 4 s each on 4 vCPUs, summing to 37 s.", "Its runs, timed or not, include those on the perfect crystal, and the semilocal search for the defect's structures."]}}